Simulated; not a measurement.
{"formula": "YAlO3", "space_group": "Pmc2_1", "property": "spontaneous polarisation and its reversal", "method": {"name": "r²SCAN, by the Berry phase along a path from a relaxed non-polar structure, at 0 K", "program": "The DFT code, with our own scripts for that structure, the path, the branch and the barrier", "known_error": "In our tests on 22 ferroelectric phases, the polarisation at 0 K was typically 28% from the one measured at finite temperature and usually too high, by half or more in all five with barriers under 5 meV per atom. At worst it was 6.6 times the measured one in SrBi₂Ta₂O₉ and 3.5 times in Sn₂P₂S₆, or 1.9 and 2.3 times other published values, which we took up only after seeing those misses. No measurement tests the barrier or the field."}, "notes": ["The polarisation is the change from the reference, a non-polar structure halfway to the reversed crystal, on the one branch that the Berry phase follows over 6 points of a path from there to the crystal, which are interpolated and not relaxed. It is the charge that this route carries, and one that moves other atoms, or turns whole molecules, can give another size or the opposite sign.", "The reference was relaxed with its symmetry held, and is given with its own axes, origin and order of sites.", "The ideal field comes from the path's steepest slope of the energy against the polarisation, with the whole crystal turning over at once. Real crystals switch at far lower fields, by moving the walls between domains, if they don't break down first.", "Of three far references that were found, DFT was given only the two that a learned potential, PET-OMat, chose after relaxing each itself. No value here is the potential's.", "References were sought only in the crystal's primitive cell. An antipolar order that needs a larger cell wasn't tried, and could lie far lower, even below the crystal.", "The remaining notes are on the crystal's structure and ground state.", "The gap in r²SCAN is typically 20 to 30% too narrow, by our tests."], "caution": "Some of these results are doubtful; see the notes after them.", "values": {"spontaneous_polarisation_μC_per_cm2": 73.8, "switching_barrier_upper_bound_meV_per_atom": 18.6, "polar_well_depth_upper_bound_meV_per_atom": -6.6, "ideal_switching_field_upper_bound_MV_per_cm": 10.3, "its_components_along_the_axes_μC_per_cm2": {"c": 73.8}, "quanta_between_branches_μC_per_cm2": {"c": 81.1}, "shifts_along_the_polarisation_Å": {"Y": 0.5, "Al": 0.26, "O1": -0.02, "O2": -0.02, "O3": 0.04}, "reference_band_gap_eV": 3.73, "reference_energy_above_the_crystal_meV_per_atom": -6.6, "reference_structure": {"space_group": "P4/mbm", "cell": {"a": 5.187, "c": 3.737}, "sites": [["Y", "2c", 0, 0.5, 0.5], ["Al", "2a", 0, 0, 0], ["O", "2b", 0, 0, 0.5], ["O", "4g", 0.1961, 0.6961, 0]]}}, "structure": {"cell": {"a": 3.47, "b": 5.696, "c": 5.535}, "sites": [["Y", "2a", 0, 0.1615, 0], ["Al", "2b", 0.5, 0.3126, 0.4565], ["O", "2a", 0, 0.2378, 0.4056], ["O", "2b", 0.5, 0.0852, 0.7089], ["O", "2b", 0.5, 0.4131, 0.1129]], "relaxed_in": "r²SCAN", "starting_structure": "a calculated one from the Alexandria database"}, "ground_state": {"method": "r²SCAN", "program": "dft", "energy_above_hull_meV_per_atom": 79, "magnetic_order": "none"}, "notes_on_the_results": {"notes": ["The shifts of the crystal's sites run from the reference to the crystal, and are measured from the mean of the O atoms. The largest shift in any direction is 0.71 Å, of Y.", "Barrier to reversal: at most 18.6 meV per atom, which is the rise out of the reference, since that lies lower. The crystal needs only 11.9 meV per atom, or less, to fall into it, over a hump at 40% of the way. The points between the two are interpolated and not relaxed, and another route could be easier.", "The path has a gap at every point that was calculated.", "Another reference, in space group Pm-3m, lies 42.8 meV per atom above the crystal. Its unrelaxed path's barrier is 42.8 meV per atom. It gives the same polarisation.", "Another reference, in space group Pmma, lies 145 meV per atom above the crystal. Its unrelaxed path's barrier is 145 meV per atom. By that route the polarisation would be 7.3 μC/cm² along −c, since other atoms end in other places, and so more or less charge is carried across the crystal.", "Another reference, in space group P2/m, lies 82.5 meV per atom above the crystal. Its unrelaxed path's barrier is 457 meV per atom. It gives the same polarisation.", "The search went on to far references, which take a large shear, or a shift of over 1.2 Å for some atom or 0.56 Å as a root mean square. Their paths' values are printed only for comparison, since a real crystal may well not switch by so long a route.", "A far one, in space group P2/c, lies 265 meV per atom above the crystal. Its unrelaxed path's barrier is 289 meV per atom, and it carries 88.3 μC/cm².", "A far one, in space group Cmcm, lies 343 meV per atom above the crystal. Its unrelaxed path's barrier is 465 meV per atom, and it carries 7.3 μC/cm².", "The reference lies below the crystal, so the crystal is at best metastable.", "The remaining notes are on the crystal's structure and ground state.", "The crystal lies 79 meV per atom above another structure of this formula, one from the Materials Project in space group Pnma."]}, "run_times": {"this_property": ["r²SCAN relaxation, 11 runs (10 atoms): from 7 s (90 k-points, 2 steps) to 24 s (80 k-points, 18 steps) on 4 vCPUs (Intel Xeon), summing to 2.7 min.", "r²SCAN relaxation, 2 runs (10 atoms, 2 steps): 3 s (320 k-points) and 10 s (350 k-points) on 16 vCPUs.", "r²SCAN single point, 5 runs: from 4 s (5 atoms, 686 k-points) to 16 s (10 atoms, 300 k-points) on 4 vCPUs (Intel Xeon), summing to 52 s.", "r²SCAN single point with band energies, 13 runs: from 4 s (5 atoms, 256 k-points, bands at 16 k-points) to 18 s (10 atoms, 60 k-points, bands at 136 k-points) on 4 vCPUs, summing to 2.0 min.", "r²SCAN single point with Berry-phase polarisation, 44 runs (10 atoms): from 5 s (175 k-points) to 19 s (245 k-points) on 4 vCPUs, summing to 8.9 min.", "The learned potential PET-OMat, screening of polarisation-switching paths (10 atoms, 3 paths): 20 s on 4 vCPUs (AMD EPYC).", "Together these used 63 vCPU-minutes."]}}